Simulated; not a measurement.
{"formula": "PbTiO3", "space_group": "P4mm", "property": "an insulator's optical gap, which is its quasiparticle gap less the exciton's binding", "method": {"name": "G₀W₀ with the Bethe–Salpeter equation, starting from the crystal as relaxed in r²SCAN", "program": "dft", "as_run": ["Optical gap by G₀W₀ and the Bethe–Salpeter equation, in the DFT code, from r²SCAN's states on its structure from r²SCAN. Spin–orbit coupling, phonons and the ions' screening are left out."], "by_quantity": ["optical gap: G₀W₀ and the Bethe–Salpeter equation, for the lowest exciton, which may be dark or indirect; estimated for the indirect exciton, with the direct one at 4.07 eV"], "in_general": "The lowest singlet exciton's binding energy is taken off G₀W₀'s gap from r²SCAN. Spin–orbit coupling, phonons and the ions' screening are left out. The result missed 45 measured optical gaps above 3 eV by 0.4 eV on average, against HSE06's 0.8. It averaged 0.3 eV too low above 5 eV. Those tests extrapolated the basis, where this calculation takes the DFT code's correction for it, and their errors needn't hold where compact d or f levels form a band edge. The DFT code calculates the quasiparticle levels and solves the equation. Our own scripts extrapolate both in k-points, apply the DFT code's correction for the incomplete basis, subtract the binding from the gap, and use the Wannier–Mott formula for an exciton that is too wide.", "caveats": ["No parameter was fitted to measurement, but r²SCAN is G₀W₀'s usual start here because it came nearest to measured gaps in tests, which may have included this crystal."]}, "notes": ["Optical gap by G₀W₀ and the Bethe–Salpeter equation, in the DFT code, from r²SCAN's states on its structure from r²SCAN. Spin–orbit coupling, phonons and the ions' screening are left out."], "caution": "Some of these results are doubtful; see the notes after them.", "structure": {"cell": {"a": 3.842, "c": 4.486}, "sites": [["Pb", "1a", 0, 0, 0], ["Ti", "1b", 0.5, 0.5, 0.4515], ["O", "1b", 0.5, 0.5, 0.8397], ["O", "2c", 0.5, 0, 0.3486]], "relaxed_in": "r²SCAN", "starting_structure": "a measured one from the Crystallography Open Database"}, "values": {"optical_gap_by_G₀W₀_and_the_Bethe–Salpeter_equation_in_eV": "3.09 (estimated for the indirect exciton, with the direct one at 4.07 eV)", "energy_of_the_lowest_direct_exciton_by_G₀W₀_and_the_Bethe–Salpeter_equation_in_eV": 4.07, "excess_of_the_least_direct_gap_over_the_band_gap_by_G₀W₀_before_the_exciton_in_eV": 0.98, "binding_energy_of_the_exciton_that_the_optical_gap_counts_in_eV": 0.26, "band_gap_by_G₀W₀_before_the_exciton_in_eV": 3.35, "is_found_to_have_a_dark_or_weak_lowest_exciton_with_no_bright_line_within_0.4_eV_(counted_as_no_if_its_brightness_isn't_calculated)": false}, "notes_on_the_results": {"notes": ["Band gap by G₀W₀: 3.35 eV, indirect, from X to Z. The least direct gap is 4.33 eV, at X.", "G₀W₀ changes the order of r²SCAN's bands near the gap, so the lowest exciton isn't the one that r²SCAN's bands give, which is bound by 0.33 eV. On G₀W₀'s own levels, with an electronic permittivity of 5.46 in the random-phase approximation, the equation binds the lowest one by 0.26 eV below the least direct gap. That is from one coarse k-mesh, which tends to bind too strongly, and the exciton's brightness isn't known.", "Optical gap: 3.09 eV, with a numerical error of about 0.32 eV. That error's share from the basis isn't measured for this crystal, but is taken as 40% of G₀W₀'s correction for it, and at least 0.25 eV. The optical gap is an estimate of the indirect exciton's energy. Only the direct exciton is calculated, which lies at 4.07 eV, and the indirect one is taken to be bound as strongly. Light makes an indirect exciton only with a phonon, so absorption begins weakly.", "The compact d levels of Ti converge very slowly with the basis in GW, so where they form a band edge, the gap rests on the DFT code's correction for that basis, and may be off by a few tenths of an eV. But its accuracy isn't established for Ti, where the error may be larger. Spin–orbit coupling narrows r²SCAN's gap by 0.02 eV, which isn't included."], "on_the_method": {"caveats": ["On G₀W₀'s own levels, with an electronic permittivity of 5.46 in the random-phase approximation, the equation binds the lowest one by 0.26 eV below the least direct gap. That is from one coarse k-mesh, which tends to bind too strongly, and the exciton's brightness isn't known.", "The optical gap is an estimate of the indirect exciton's energy.", "The compact d levels of Ti converge very slowly with the basis in GW, so where they form a band edge, the gap rests on the DFT code's correction for that basis, and may be off by a few tenths of an eV. But its accuracy isn't established for Ti, where the error may be larger."], "uncertainty_of_the_calculation": {"optical gap": "0.32 eV"}}}, "run_times": {"this_calculation": ["G₀W₀@r²SCAN quasiparticle energies with their ground state, 2 runs (5 atoms, 172 bands, 100 eV screening cutoff): 9 s (32 k-points) and 15 s (64 k-points) on 4 vCPUs (Intel Xeon).", "G₀W₀@r²SCAN quasiparticle energies without the basis correction, with their ground state (5 atoms, 64 k-points, 172 bands, 100 eV screening cutoff): 47 s on 4 vCPUs (Intel Xeon).", "G₀W₀@r²SCAN quasiparticle energies with the basis correction, with their ground state (5 atoms, 64 k-points, 132 bands, 101 eV screening cutoff): 16 s on 4 vCPUs (Intel Xeon).", "r²SCAN single point with band energies, 5 runs (5 atoms): from 3 s (150 k-points, bands at 5 k-points) to 22 s (588 k-points, bands at 1 k-point) on 4 vCPUs, summing to 41 s.", "r²SCAN DFPT permittivity and Born charges with their ground state (5 atoms, 192 k-points, 384-point k-mesh for the field's response in a reduced basis, 10×10×10 k-mesh for the sum of the electric susceptibility): 32 s on 4 vCPUs (AMD EPYC).", "BSE@r²SCAN singlet and triplet excitons with their ground state and RPA screening, 5 runs (5 atoms): from 8 s (5×5×5 k-mesh, 6 valence and 5 conduction bands, 53 empty bands in the screening, 50 eV screening cutoff) to 60 s (441 k-points, 6 valence and 5 conduction bands, 53 empty bands in the screening, 50 eV screening cutoff) on 16 vCPUs, summing to 2.1 min.", "BSE@G₀W₀@r²SCAN singlet exciton with its quasiparticle energies and ground state (5 atoms, 224 k-points, 6 valence and 5 conduction bands, 150 empty bands in the screening, 100 eV screening cutoff): 5.4 min on 16 vCPUs (Intel Xeon).", "r²SCAN+SOC single point with band energies (5 atoms, 150 k-points, with a search for the band edges over many further k-points): 13 s on 4 vCPUs (AMD EPYC).", "Together these used 2.2 vCPU-hours."]}}